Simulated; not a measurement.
{"material": "amorphous Si₄₀Al₃₃B₂₇ oxide", "family": "silicate glasses and oxynitrides", "design": {"base": "B", "second": "Si", "second_percent": 40, "third": "Al", "third_percent": 33, "fourth": null, "fourth_percent": 0, "nitrogen": 0}, "nominal_atomic_percent": {"Al": 12.22, "B": 10.0, "O": 62.96, "Si": 14.81}, "method": "One cell of this glass, which learned potentials quenched from the melt and DFT then relaxed. One cell's values scatter about the glass's. Springs kept the hot anions from pairing. So fast a quench leaves more disorder than a real glass has, and the composition may really crystallise or unmix. VASP then calculated the cells in r²SCAN+rVV10 at one k-point, without spin. A cell counts as relaxed if no force is over 0.15 eV/Å. A learned potential proposes how the ions follow a strain or a field, and directions in which it slides are pinned. That can leave one cell's modulus a fifth too high. The moduli are Voigt's averages, an upper bound. Neighbours are counted within 1.32 times the cation's usual distance to its three nearest anions, and their means are over the cations. The mean bond length averages each kind of bond's median. The formation energy is from the elements' crystals and molecules, whose runs had their own cutoff and k-meshes, with no correction. The electrons' responses are plain r²SCAN's. The spectrum is of independent electrons on a finer mesh, with the empty bands raised by HSE06's shift. Tauc's line is fitted where α is 30,000 to 200,000 per cm, and no gap is given where it ends well below the cells' lowest transitions. The index is at 633 nm, from ε∞ in a finite field, with that spectrum's dispersion.", "check_against_measurements": {"summary": "Against measurements on dense films and bulk glasses of oxides and oxynitrides, this method's mean error, and its root-mean-square error in a change, were: density 1% low and 5% (45 cases); Young's modulus 18% low and 21% (29 cases); index 1% high and 3% (34 cases); dielectric constant κ 3% low and 37% (76 cases); Tauc gap 13% low and 23% (31 cases, and 1 with no value). Over amorphous materials of all sorts, they were 1% high and 2% for 50 bond lengths, and 1% high and 13% for 53 coordination numbers. No formation energy or thermal conductivity was compared.", "properties": {"density": {"bar": "met", "least_change_taken_as_resolved": "12%"}, "Young's modulus": {"bar": "missed, with an error in a change of 21% (23% among films), against a bar of 11% and 64% for predicting no change", "least_change_taken_as_resolved": "26%"}, "refractive index": {"bar": "missed, with an error in a change of 4.1% among films, against a bar of 3.5% and 19% for predicting no change", "least_change_taken_as_resolved": "7%"}, "dielectric constant κ": {"bar": "missed, with an error in a change of 37% (45% among films), against a bar of 15% and 90% for predicting no change", "least_change_taken_as_resolved": "57%"}, "Tauc gap": {"bar": "missed, with an error in a change of 23%, against a bar of 9% and 39% for predicting no change", "least_change_taken_as_resolved": "26%"}, "mean bond length": {"bar": "missed, with an error in a change of 2.7% among films, against a bar of 2% and 22% for predicting no change", "least_change_taken_as_resolved": "4%"}, "mean coordination number": {"bar": "missed, with an error in a change of 13% (15% among films), against a bar of 10% and 69% for predicting no change", "least_change_taken_as_resolved": "17%"}}}, "atoms_in_the_cell": {"Al": 12, "B": 10, "O": 61, "Si": 14}, "density_g_per_cm3": 2.312, "youngs_modulus_gpa": 60.883, "mean_coordination": 3.861, "mean_bond_length_angstrom": 1.629, "formation_energy_ev_per_atom": -2.888, "bulk_modulus_gpa": 36.926, "shear_modulus_gpa": 24.846, "failures": [], "structure_from_the_learned_potential": {"cubic_cell_side_angstrom": 10.941, "positions_angstrom": {"Al": [[7.879, 10.494, 2.748], [5.223, 1.351, 9.872], [4.086, 7.556, 2.926], [4.079, 1.552, 1.46], [10.711, 10.883, 4.225], [10.936, 10.488, 9.968], [0.188, 7.281, 8.296], [9.906, 2.002, 10.571], [2.534, 0.695, 4.201], [2.061, 1.382, 9.913], [4.897, 1.342, 6.416], [1.191, 3.157, 4.165]], "B": [[2.093, 3.308, 8.454], [7.062, 8.829, 9.421], [2.505, 4.909, 10.231], [3.398, 10.73, 7.021], [5.901, 3.894, 9.06], [8.728, 7.084, 2.865], [2.127, 5.632, 8.011], [3.689, 3.489, 5.525], [1.69, 8.994, 3.35], [1.631, 9.751, 8.387]], "O": [[10.24, 3.664, 10.434], [6.996, 3.564, 8.301], [6.361, 1.235, 5.542], [1.418, 10.092, 4.142], [1.524, 6.648, 7.391], [6.765, 0.868, 9.161], [3.819, 3.232, 1.726], [0.501, 1.171, 10.798], [3.528, 0.285, 5.714], [7.677, 10.169, 4.556], [1.959, 1.993, 8.245], [7.297, 1.154, 2.736], [8.265, 3.379, 6.083], [2.544, 5.266, 0.584], [10.754, 3.596, 5.114], [8.484, 1.673, 0.515], [10.0, 9.649, 5.346], [9.49, 4.467, 8.11], [0.89, 8.772, 2.248], [5.216, 7.036, 4.183], [1.759, 10.571, 9.466], [9.157, 1.342, 4.839], [8.281, 0.304, 7.025], [7.123, 7.459, 8.914], [5.812, 5.192, 9.577], [0.815, 1.404, 3.99], [6.557, 6.972, 0.5], [7.049, 3.634, 1.572], [2.755, 2.697, 4.87], [4.388, 0.324, 7.827], [8.603, 7.667, 4.106], [8.047, 9.554, 8.913], [0.456, 9.042, 8.551], [2.437, 9.801, 7.306], [6.183, 4.559, 3.853], [9.568, 0.657, 9.261], [4.671, 8.426, 1.568], [10.88, 6.169, 9.639], [8.668, 3.592, 3.535], [2.061, 4.318, 7.545], [2.195, 3.596, 9.846], [8.098, 5.92, 2.58], [7.47, 5.772, 6.978], [9.495, 7.665, 1.91], [4.488, 2.988, 6.468], [6.116, 9.178, 10.309], [1.594, 4.202, 2.85], [8.388, 5.532, 10.214], [2.727, 5.829, 9.253], [9.702, 10.271, 2.72], [9.575, 7.27, 7.559], [3.899, 5.666, 2.69], [7.169, 9.283, 1.779], [7.644, 8.4, 6.378], [2.706, 8.208, 3.626], [3.875, 4.807, 5.141], [4.984, 2.995, 9.36], [10.245, 9.481, 0.217], [3.605, 1.104, 10.7], [3.505, 0.659, 2.791], [5.785, 1.477, 0.705]], "Si": [[4.878, 5.477, 4.089], [9.827, 4.975, 9.641], [8.613, 8.88, 5.157], [10.339, 9.038, 1.731], [7.484, 4.466, 2.89], [6.092, 8.501, 0.889], [2.894, 4.496, 1.966], [6.945, 6.161, 10.13], [8.102, 0.228, 8.627], [7.802, 0.629, 5.534], [7.191, 2.013, 1.376], [8.075, 4.303, 7.371], [8.03, 7.218, 7.395], [9.299, 3.044, 4.897]]}}, "structure_relaxed_by_dft": {"cubic_cell_side_angstrom": 10.897, "positions_angstrom": {"Al": [[7.829, 10.476, 2.737], [5.164, 1.287, 9.771], [4.074, 7.537, 2.922], [4.077, 1.529, 1.449], [10.664, 10.867, 4.218], [0.017, 10.454, 9.941], [0.185, 7.236, 8.255], [9.865, 1.98, 10.571], [2.547, 0.734, 4.222], [2.042, 1.417, 9.875], [4.903, 1.383, 6.46], [1.189, 3.165, 4.108]], "B": [[2.053, 3.252, 8.334], [6.999, 8.8, 9.379], [2.506, 4.86, 10.119], [3.421, 10.697, 7.06], [5.853, 3.857, 9.027], [8.683, 7.049, 2.86], [2.104, 5.58, 7.893], [3.668, 3.496, 5.506], [1.704, 8.979, 3.416], [1.66, 9.691, 8.382]], "O": [[10.141, 3.65, 10.448], [6.958, 3.538, 8.265], [6.35, 1.243, 5.573], [1.433, 10.087, 4.202], [1.482, 6.597, 7.295], [6.749, 0.875, 9.101], [3.83, 3.214, 1.719], [0.512, 1.183, 10.783], [3.54, 0.331, 5.766], [7.637, 10.136, 4.541], [1.922, 1.932, 8.157], [7.207, 1.171, 2.756], [8.24, 3.363, 6.042], [2.575, 5.22, 0.514], [10.728, 3.608, 5.084], [8.461, 1.581, 0.56], [9.96, 9.611, 5.327], [9.452, 4.426, 8.086], [0.884, 8.746, 2.327], [5.232, 7.01, 4.144], [1.758, 10.553, 9.432], [9.144, 1.334, 4.807], [8.303, 0.292, 6.998], [7.041, 7.432, 8.868], [5.772, 5.148, 9.568], [0.812, 1.423, 3.931], [6.514, 6.967, 0.504], [7.027, 3.61, 1.514], [2.745, 2.688, 4.837], [4.396, 0.373, 7.89], [8.55, 7.612, 4.112], [8.016, 9.509, 8.903], [0.488, 8.977, 8.542], [2.513, 9.716, 7.331], [6.155, 4.503, 3.81], [9.55, 0.655, 9.244], [4.601, 8.413, 1.545], [10.879, 6.111, 9.592], [8.652, 3.568, 3.487], [2.027, 4.261, 7.423], [2.147, 3.548, 9.738], [8.044, 5.895, 2.55], [7.429, 5.742, 6.939], [9.445, 7.648, 1.914], [4.454, 3.017, 6.473], [6.045, 9.165, 10.254], [1.592, 4.211, 2.795], [8.353, 5.557, 10.155], [2.738, 5.765, 9.125], [9.649, 10.251, 2.72], [9.507, 7.254, 7.574], [3.894, 5.662, 2.65], [7.118, 9.268, 1.768], [7.582, 8.382, 6.363], [2.723, 8.186, 3.684], [3.852, 4.806, 5.096], [4.93, 2.95, 9.298], [10.254, 9.443, 0.238], [3.568, 1.097, 10.663], [3.53, 0.658, 2.814], [5.756, 1.436, 0.666]], "Si": [[4.876, 5.455, 4.049], [9.784, 4.953, 9.615], [8.572, 8.84, 5.143], [10.308, 9.009, 1.755], [7.457, 4.432, 2.844], [6.033, 8.492, 0.881], [2.906, 4.486, 1.921], [6.893, 6.145, 10.094], [8.09, 0.224, 8.597], [7.789, 0.63, 5.522], [7.142, 1.981, 1.36], [8.038, 4.275, 7.339], [7.967, 7.194, 7.375], [9.278, 3.037, 4.859]]}}, "run_times": ["melt and quench on the learned potential PET-MAD-S 1.6 (with VASP's single points, to correct its pressure), 6 runs (97 to 100 atoms): 5,468 to 7,754 s each on 4 vCPUs (AMD EPYC).", "r²SCAN+rVV10 relaxation in VASP, 6 runs (97 to 100 atoms): 265 to 537 s each on 16 vCPUs (AMD EPYC, Intel Xeon).", "r²SCAN response to a field in VASP, 4 runs (97 to 100 atoms): 791 to 2,331 s each on 16 vCPUs (AMD EPYC, Intel Xeon).", "r²SCAN response to a field in VASP (again, by damped steps, as the Born charges had missed their sum rule), 2 runs (97 to 100 atoms): 1,678 to 1,699 s each on 16 vCPUs (AMD EPYC).", "r²SCAN+rVV10 force constants in VASP, 4 runs (97 to 100 atoms): 537 to 809 s each on 16 vCPUs (AMD EPYC, Intel Xeon).", "r²SCAN+rVV10 elastic constants in VASP, 6 runs (97 to 100 atoms): 559 to 1,005 s each on 16 vCPUs (AMD EPYC, Intel Xeon).", "HSE06 levels in VASP, 4 runs (97 to 100 atoms): 124 to 164 s each on 16 vCPUs (AMD EPYC, Intel Xeon).", "r²SCAN optical spectrum in VASP, 4 runs (97 to 100 atoms): 280 to 561 s each on 16 vCPUs (AMD EPYC, Intel Xeon)."]}